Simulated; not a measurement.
{"formula": "K6CoS4", "space_group": "P6_3mc", "property": "lattice thermal conductivity", "of": {"temperature_K": 300}, "method": {"name": "the phonons' Boltzmann equation with three-phonon, four-phonon and isotope scattering but none by spins, and wave-like tunnelling between branches, on forces from r²SCAN+rVV10", "program": "The DFT code, phono3py 4.13 and FourPhonon 1.3, with our own scripts for the force constants", "known_error": "In our test of r²SCAN near 300 K on 44 crystals that are bonded in three dimensions, it lay typically 13% above single crystals' measured values and 50% above polycrystals', and one in ten was off by a factor of 2. None of those was a metal or a magnet, or held hydrogen."}, "notes": ["The crystal is taken as perfectly ordered, and any mixing of its elements on one kind of site, as in a solid solution, would usually lower the conductivity, and greatly if their masses differ widely.", "The conductivity is a mean over directions, for the perfect lattice as it is at 0 K, whether or not that survives to this temperature.", "The force constants were fitted to the forces in 64 randomly displaced supercells, with Born charges found by perturbation theory with PBEsol+U, on the crystal as relaxed in that, with a U of 3.32 eV on Co.", "The forces are those of the antiferromagnetic state that was calculated, at 0 K. Heat that the spins carry is left out, and so is their scattering of phonons. That scattering would lower the lattice's part, above all where the spins are disordered. In our test at 300 K, MnF₂, MnO and MnTe, and NiO and Fe₂O₃ with a U, came out at 0.7 to 1.4 times their measured conductivities, but Cr₂O₃ at 3.4 times.", "The strongest bonds set the cubic forces' share, which says little of a loosely held atom.", "The carriers' medians are weighted by the heat that each mode carries, and that of the free path needn't be the product of the other two. These medians follow whichever modes still carry the heat, so more scattering can raise them.", "Branches are counted from the lowest at each wavevector.", "The phonons' mesh has 343 wavevectors, and a listed mode's share of the heat is that of all its equivalent wavevectors together. The modes nearest Γ also stand for the longer waves that the mesh misses, so their shares, and those of the lowest frequencies, depend on the mesh.", "Tunnelling between branches is in the conductivity, and is left out of the shares of the heat and of the medians.", "An element's sites are numbered in the order in which the structure lists them.", "The heat capacity and the diffusivity too are the vibrations' alone.", "Wavevectors q are in the reciprocal axes of the conventional cell.", "The remaining notes are on the crystal's structure and ground state.", "Without a U, the gap in r²SCAN+rVV10 of a compound with moments on an open d shell can be several times too narrow.", "r²SCAN+rVV10 can choose the wrong magnetic order, or give one to a crystal that really has none."], "values": {"conductivity_W_per_m_K": 1.4, "conductivity_by_axis_W_per_m_K": {"a": 1.4, "b": 1.4, "c": 1.5}, "isotopically_pure_conductivity_W_per_m_K": 1.4, "conductivity_in_100_nm_grains_W_per_m_K": 1.1, "conductivity_by_axis_within_one_100_nm_grain_W_per_m_K": {"a": 1.0, "b": 1.0, "c": 1.1}, "frequency_below_which_heat_is_carried_in_100_nm_grains_cm-1": {"50%": 40, "90%": 118}, "percent_of_heat_by_the_lowest_three_branches_in_100_nm_grains": 70, "lattice_thermal_diffusivity_mm2_per_s": 1.0, "isochoric_heat_capacity_MJ_per_m3_K": 1.41, "heat_carriers": {"median_free_path_nm": 28, "median_speed_km_per_s": 2.2, "median_lifetime_ps": 12, "percent_of_heat_capacity_that_carries_half_the_heat": 0.59}, "frequency_below_which_heat_is_carried_cm-1": {"50%": 36, "90%": 88}, "percent_of_heat_by_frequency_cm-1": {"0 to 20": 18, "20 to 40": 42, "40 to 60": 19, "60 to 80": 9, "80 to 100": 2, "100 to 120": 2, "120 to 140": 3, "over 140": 4}, "percent_of_heat_by_branch": {"1": 27, "2": 25, "3": 26, "4": 3, "5": 3, "6": 2, "7 to 66": 15}, "modes_that_carry_the_most_heat": [{"branch": 3, "at": "q = (1/7, 0, 0)", "equivalent_wavevectors": 6, "frequency_cm-1": 26, "speed_km_per_s": 4.5, "lifetime_ps": 23, "percent_of_heat": 7.4}, {"branch": 3, "at": "q = (1/7, 0, 1/7)", "equivalent_wavevectors": 12, "frequency_cm-1": 37, "speed_km_per_s": 4.0, "lifetime_ps": 12, "percent_of_heat": 6.0}, {"branch": 1, "at": "q = (1/7, 0, 1/7)", "equivalent_wavevectors": 12, "frequency_cm-1": 19, "speed_km_per_s": 2.2, "lifetime_ps": 36, "percent_of_heat": 5.6}, {"branch": 2, "at": "q = (1/7, 0, 0)", "equivalent_wavevectors": 6, "frequency_cm-1": 14, "speed_km_per_s": 2.5, "lifetime_ps": 48, "percent_of_heat": 4.8}, {"branch": 1, "at": "q = (1/7, 0, 0)", "equivalent_wavevectors": 6, "frequency_cm-1": 14, "speed_km_per_s": 2.4, "lifetime_ps": 46, "percent_of_heat": 4.4}, {"branch": 2, "at": "q = (1/7, 0, 1/7)", "equivalent_wavevectors": 12, "frequency_cm-1": 21, "speed_km_per_s": 2.4, "lifetime_ps": 22, "percent_of_heat": 3.9}, {"branch": 3, "at": "q = (0, 0, 1/7)", "equivalent_wavevectors": 2, "frequency_cm-1": 26, "speed_km_per_s": 4.0, "lifetime_ps": 27, "percent_of_heat": 3.0}, {"branch": 1, "at": "q = (1/7, 1/7, 1/7)", "equivalent_wavevectors": 12, "frequency_cm-1": 26, "speed_km_per_s": 2.1, "lifetime_ps": 18, "percent_of_heat": 2.0}], "heat_capacity_weighted_anharmonic_linewidth_percent_of_frequency": 3.0, "cubic_forces_at_classical_thermal_displacements_percent_of_harmonic": 26, "four_phonon_percent_of_heat_carrying_phonons_scattering": 7, "tunnelling_percent_of_conductivity": 15}, "structure": {"cell": {"a": 9.71, "c": 7.552}, "sites": [["K", "6c", 0.1467, 0.8533, 0], ["K", "6c", 0.472, 0.528, 0.3195], ["Co", "2b", "1/3", "2/3", 0.7046], ["S", "2b", "1/3", "2/3", 0.0177], ["S", "6c", 0.1992, 0.8008, 0.6071]], "relaxed_in": "r²SCAN+rVV10", "starting_structure": "a calculated one from the Materials Project"}, "ground_state": {"method": "r²SCAN+rVV10", "program": "dft", "energy_above_hull_meV_per_atom": 0, "magnetic_order": "antiferromagnetic"}, "notes_on_the_results": {"notes": ["The conductivity would be 7% higher without four-phonon scattering, and unchanged in the relaxation-time approximation.", "Our own correction for the longest sound waves, which phono3py's mesh samples poorly, gives 14% of the conductivity.", "The grains' walls are taken to scatter every phonon. The conductivity in grains includes 0.21 W/(m K) of tunnelling, which was calculated again with the walls' scattering added to the modes' widths. The values by axis within one grain include tunnelling.", "Tunnelling isn't calculated again for the mean values without four-phonon scattering and with one isotope of each element, but is held at 0.21 W/(m K).", "By the fitted force constants, the lowest optical mode at Γ is 68 cm⁻¹, moving the atoms mostly perpendicular to c, with 75% of its kinetic energy on K (54% on K1 and 22% on K2) and 22% on S (18% on S1); and the lowest mode of the waves that double the cell, at M, is 39 cm⁻¹, moving the atoms mostly perpendicular to c, with 53% of its kinetic energy on K (27% on K1 and 26% on K2), 31% on S (21% on S2) and 16% on Co. Under 40 cm⁻¹ the fit can be off by tens of cm⁻¹, and can hide a weak instability. A mode can be low because its atoms are heavy, so these shares needn't show which atom is held most loosely.", "A separate calculation of its harmonic spectrum, by frozen waves, found no imaginary mode at its own wavevectors."]}, "run_times": {"this_property": ["Drawing of randomly displaced supercells: 2 s on 4 vCPUs (AMD EPYC).", "r²SCAN+rVV10 single point, 68 runs (spin-polarised): from 23 s (66 atoms, 4 k-points) to 3.8 min (110 atoms, 12 k-points) on 16 vCPUs, summing to 59 min.", "PBEsol+U single point, 4 runs (22 atoms, spin-polarised): from 21 s (12 k-points, light settings) to 34 s (3×3×3 k-mesh) on 4 vCPUs (AMD EPYC), summing to 1.8 min.", "PBEsol+U single point (22 atoms, 80 k-points, spin-polarised): 13 s on 16 vCPUs (AMD EPYC).", "PBEsol+U search for the lowest filling of the orbitals, 2 runs (22 atoms, 2×2×2 k-mesh, spin-polarised, light settings): 24 to 65 s each on 4 vCPUs (AMD EPYC).", "PBEsol+U relaxation (22 atoms, 3×3×3 k-mesh, spin-polarised, 4 steps): 18 s on 16 vCPUs (AMD EPYC).", "PBEsol+U single point with band energies, 2 runs (22 atoms, 80 k-points, spin-polarised): 25 s (bands at 27 k-points) and 41 s (bands at 51 k-points) on 16 vCPUs (AMD EPYC).", "PBEsol+U DFPT permittivity and Born charges with their ground state (22 atoms, 36 k-points, further k-points of its own for the field's response, spin-polarised): 92 s on 16 vCPUs (AMD EPYC).", "phono3py and FourPhonon, phonon Boltzmann transport with three-phonon scattering and randomly sampled four-phonon processes, after a fit of force constants to given forces (22 atoms, 343 three-phonon q-points): 2.6 min on 16 vCPUs (Intel Xeon).", "Together these used 18 vCPU-hours."]}}